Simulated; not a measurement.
{"formula": "NaPtAlO4", "space_group": "Imma", "property": "elastic stiffness", "method": {"name": "r²SCAN, from the stresses under strains of about 1% with the atoms relaxed, at 0 K", "program": "dft", "known_error": "In our tests of r²SCAN on semiconductors and insulators without moments, the bulk modulus was typically 6% from the measured one (167 crystals), and the shear modulus 4%, mostly too high (57)."}, "notes": ["The constants are the independent ones, in Voigt's notation, with x along a and y in the plane of a and b.", "The first three moduli are a polycrystal's, as Hill's means of Reuss's and Voigt's bounds, and they give the sound speeds and the Debye temperature. The hydrostatic bulk modulus is a single crystal's, in the limit of zero pressure. The minimum conductivity is Cahill's estimate of what vibrations alone would carry in the same solid fully disordered, at high temperature, and isn't the crystal's.", "An elastically stable crystal can still have unstable vibrations.", "The values leave out spin–orbit coupling.", "The remaining notes are on the crystal's structure and ground state.", "In our tests on compounds of Rh, Ir, Pd, Pt or Au with oxygen or a halogen, the gap in r²SCAN was typically 30 to 50% narrower than HSE06's, which may itself be too wide."], "structure": {"cell": {"a": 5.771, "b": 6.319, "c": 8.535}, "sites": [["Na", "4e", 0, 0.25, 0.6465], ["Pt", "4a", 0, 0, 0], ["Al", "4c", 0.25, 0.25, 0.25], ["O", "8h", 0, 0.0512, 0.2369], ["O", "8i", 0.2206, 0.25, 0.0238]], "relaxed_in": "r²SCAN", "starting_structure": "a calculated one from the Alexandria database"}, "values": {"bulk_modulus_GPa": 151, "shear_modulus_GPa": 62.4, "young_modulus_GPa": 165, "poisson_ratio": 0.32, "elastically_stable": true, "elastic_constants_GPa": {"C11": 227, "C12": 78.5, "C13": 97.4, "C22": 307, "C23": 151, "C33": 200, "C44": 86.1, "C55": 80.5, "C66": 35.9}, "density_g_per_cm3": 6.6, "hydrostatic_bulk_modulus_GPa": 148, "bulk_modulus_bounds_GPa": [148, 154], "shear_modulus_bounds_GPa": [57.2, 67.6], "universal_anisotropy_index": 0.95, "bulk_over_shear_modulus": 2.42, "young_moduli_along_x_y_z_GPa": [180, 193, 109], "linear_compressibilities_along_x_y_z_per_TPa": [2.82, 1.19, 2.73], "longitudinal_sound_speed_km_per_s": 5.96, "transverse_sound_speed_km_per_s": 3.08, "mean_sound_speed_km_per_s": 3.44, "debye_temperature_K": 460, "minimum_lattice_thermal_conductivity_W_per_m_K": 1.4}, "ground_state": {"method": "r²SCAN", "program": "dft", "energy_above_hull_meV_per_atom": 0, "magnetic_order": "none"}, "run_times": {"this_property": ["r²SCAN relaxation in a fixed cell for the elastic constants, 7 runs (14 atoms, 5×5×5 k-mesh): from 8 s (2 steps) to 23 s (4 steps) on 16 vCPUs (Intel Xeon), summing to 1.7 min."]}}